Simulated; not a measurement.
{"title": "Diffusion of Pd through hexagonal VN, by N vacancies", "series": ["Guests in hexagonal VN, on the N site", "Pd in conducting nitrides, on a non-metal's site"], "method": "Plane-wave PAW DFT in our DFT code, in a neutral periodic cell of the ideal crystal, of fixed size, at 0 K, with no zero-point energy or spin–orbit coupling. The learned potential PET-OMat-S 1.0 proposed starting structures, and gives none of the values. r²SCAN relaxed them with quicker settings: a 2×2×2 k-mesh, a smearing of 0.2 eV, coarser grids, larger cores for a host's late metals, and plane waves that fade out around 390 eV. r²SCAN's energies are single points at those structures, on a 6×6×6 mesh (interpolated from a coarser one) with that cutoff at 510 eV and a search for lower electronic and magnetic states, and are extrapolated from a smearing of 0.1 eV to none. PBEsol, RPBE and optB86b-vdW gave single points on the coarse mesh, with spin only where r²SCAN has moments and with those structures stretched to each one's own lattice, and take r²SCAN's correction for the mesh.", "search": "The potential found 9 forms and tried 59 paths between them. r²SCAN then made 10 relaxations, screened the saddles that could matter by single points, and made 5 climbing-image elastic bands, from bent starts. No saddle's vibrations were calculated. The search allows one vacancy, within 4.8 Å of the guest, and at most one host atom on a wrong site, so it leaves out clusters of vacancies. This is diffusion through the perfect lattice, while in a real film grain boundaries are often much faster.", "definitions": "The migration barrier is the highest saddle of the lowest path found on which the guest can travel without end, over the defect's lowest form. The pair has to travel as a whole, so the vacancy must also get round the guest, or leave it and come back. A binding energy is positive where the two attract. The activation energies are the highest saddle over the lone guest on its site, with and without the cost of making the vacancy, and hold at low temperature while few guests are paired. But where a vacancy costs less than the binding energy, most guests on these sites are paired in equilibrium, so the one with equilibrium vacancies counts from the pair, and equals the migration barrier. Clusters aren't allowed for. A guest that prefers another sort of site has to pay that difference too. A removed host atom goes to a reservoir at either of two limits. Each is where the host meets that pure element (body-centred cubic V; N₂ gas) or, if that comes first, where the other element's vacancies cost nothing. Each method has its own limits, which are named as in r²SCAN. These are outer bounds, which ignore antisites, the host's other compounds and any that the guest would form. A relaxation volume is by how much the defect would swell the crystal at a fixed shape (which the bulk modulus also assumes), and directions are on the conventional cell's three axes.", "known_errors": "Against measurements, the main method's activation energies with equilibrium vacancies, taken at a pure element's chemical potential or midway between the two and not at these records' narrower limits, were 51% off on average (2.25 eV, and at worst 101% too high, for Mo in MoSi₂) for 10 cases in TiC, ZrC, NbC, NiAl, MoSi₂, TiSi₂, CoSi₂ and TiN, and 9 were too high. That misses our mark for the values. The other functionals erred alike. The cell's size and the search's limits explain a part. The rest, which wasn't tested, is probably that real samples are off stoichiometry, and diffuse by clusters of defects or along boundaries. So diffusion in a real film may be many decades faster. The barrier wasn't checked apart from the other terms. In tests, a final mesh 1.6 times as dense moved 9 barriers by 0.01 eV on average (0.4% of their size, and 0.03 eV at most), and 21 vacancies' formation energies by 0.03 eV on average (1.4% of their size, and 0.13 eV at most). Cells of twice the size moved 14 barriers by 0.09 eV on average (3.0% of their size, and 0.39 eV at most), and 12 vacancies' formation energies by 0.07 eV on average (2.3% of their size, and 0.29 eV at most). VASP in our DFT code's place moved 7 barriers by 0.01 eV on average (0.3% of their size, and 0.02 eV at most), and 4 vacancies' formation energies by 0.01 eV on average (0.3% of their size, and 0.02 eV at most). The search can miss a lower path or form. Of 53 routes that a test searched again, twice as hard and with other potentials, 4 ended with a saddle or a resting form over 0.1 eV lower, and 2 with one that much higher, by up to 23% of the barrier. Binding energies are less sure in proportion. The denser mesh moved 7 of them by 0.03 eV on average (9% of their size, and 0.06 eV at most), and the larger cells moved 10 by 0.04 eV (10%, and 0.14 eV at most).", "doubts": ["Some of these results are doubtful; see the notes after them."], "host": {"name": "hexagonal VN", "structure": "WC type", "space_group": "P-6m2 (187)", "r²SCAN lattice constants, Å": [2.728, 2.728, 2.633], "r²SCAN bulk modulus, GPa": 359, "supercell": "128 sites, at least 10.53 Å from their images", "formation energy, eV per atom": {"r²SCAN": -1.35, "PBEsol": -1.38, "RPBE": -0.97, "optB86b-vdW": -1.37}, "r²SCAN mean Bader charges, e": {"V": 1.49, "N": -1.49}, "r²SCAN chemical potentials, in eV from the pure elements'": {"V-rich": {"V": 0.0, "N": -2.71}, "N-rich": {"V": -2.71, "N": 0.0}}}, "values": {"migration barrier, eV": {"r²SCAN": 3.57, "PBEsol": 3.28, "RPBE": 3.06, "optB86b-vdW": 3.28}, "vacancy's formation energy, eV": {"against pure N": {"r²SCAN": 3.87, "PBEsol": 3.91, "RPBE": 2.97, "optB86b-vdW": 3.9}, "V-rich": {"r²SCAN": 1.16, "PBEsol": 1.15, "RPBE": 1.02, "optB86b-vdW": 1.16}, "N-rich": {"r²SCAN": 3.87, "PBEsol": 3.91, "RPBE": 2.97, "optB86b-vdW": 3.9}}, "activation energy with equilibrium vacancies, eV": {"V-rich": {"r²SCAN": 3.7, "PBEsol": 3.39, "RPBE": 3.14, "optB86b-vdW": 3.41}, "N-rich": {"r²SCAN": 6.41, "PBEsol": 6.15, "RPBE": 5.09, "optB86b-vdW": 6.14}}, "binding energy of the lowest pair, eV": {"r²SCAN": 1.02, "PBEsol": 1.04, "RPBE": 0.94, "optB86b-vdW": 1.03}, "activation energy at a fixed concentration of vacancies, eV": {"r²SCAN": 2.55, "PBEsol": 2.24, "RPBE": 2.12, "optB86b-vdW": 2.25}, "r²SCAN binding energy of a pair 4.72 Å apart, partly with the quicker settings, eV": 0.08, "the path's highest hop that moves the guest": {"in which": "the guest moves 2.33 Å", "its top over the lowest pair, eV": {"r²SCAN": 1.07, "PBEsol": 1.17, "RPBE": 1.0, "optB86b-vdW": 1.16}}, "directions": "That barrier is for travel within the (0 0 1) plane or any equivalent. A vacancy that goes further than 4.8 Å from the guest wasn't tried, and might open more directions at that barrier.", "migration barrier in all three dimensions (an upper bound), eV": {"r²SCAN": 3.88, "PBEsol": 3.92, "RPBE": 3.44, "optB86b-vdW": 3.83}, "agreement": "r²SCAN, PBEsol, RPBE and optB86b-vdW put the migration barrier from 3.06 to 3.57 eV, a spread of 14% of r²SCAN's value."}, "rates": {"about": "Each is log₁₀ of a rate in s⁻¹, as ν exp(−E/kT) with that functional's energy. ν is 12 THz, the frequency in a sine-shaped well of the limiting hop's r²SCAN height, length and mass. That leaves out the entropy and the number of equivalent hops, which can add two or more decades, and an error of 0.1 eV is 0.75 decades at 400 °C.", "one pair's passages over the highest saddle": {"100 °C": {"r²SCAN": -35.1, "PBEsol": -31.3, "RPBE": -28.2, "optB86b-vdW": -31.2}, "400 °C": {"r²SCAN": -13.6, "PBEsol": -11.5, "RPBE": -9.8, "optB86b-vdW": -11.5}, "800 °C": {"r²SCAN": -3.7, "PBEsol": -2.3, "RPBE": -1.3, "optB86b-vdW": -2.3}}}, "the lowest form, in r²SCAN": {"form": "The guest lies off the sites, 0.73 Å from the nearest. Empty or shared sites: N (0.7 Å from the guest), V (1.3 Å from the guest), N (3.1 Å from the guest). An atom of V (2.3 Å from the guest) lies off the sites, 1.94 Å from an atom of N.", "guest's nearest atoms' distances, Å": {"V": [2.24, 2.28, 2.29, 2.3, 2.64, 2.65], "N": [2.29, 2.37, 2.39, 2.82, 2.85]}, "guest's Bader charge, e": -0.57, "guest's Bader volume, Å³": 14.5, "guest's moment, μB": 0.05, "relaxation volume, Å³": 12.3, "atoms around the guest (x y z from it, Å)": "V 1.01 0.57 -1.92; V -2.01 0.52 0.93; V -0.54 -2.03 0.93; N -0.49 -0.32 2.22; V 1.68 0.53 1.48; N 0.92 2.12 -0.54; N 2.33 -0.30 -0.44; V -1.86 0.52 -1.80; V -0.47 -1.89 -1.79; N -1.85 2.07 -0.47; N 0.88 -2.67 -0.47; V -0.46 2.85 0.84; V 2.27 -1.92 0.81; N -0.47 -0.28 -3.07; N 0.87 2.12 2.23; N -3.20 -0.28 -0.46; N -1.83 -2.66 -0.46; V -0.47 2.87 -1.79; V 2.27 -1.87 -1.79"}, "the highest saddle, in r²SCAN": {"on a hop in which": "an atom of N moves 2.7 Å", "that atom's nearest atoms' distances, Å": {"V": [1.84, 1.84, 2.2, 2.2, 2.2, 2.2], "N": [2.11]}, "guest's nearest atoms' distances, Å": {"V": [2.22, 2.22, 2.3, 2.3, 2.31, 2.31], "N": [2.63, 2.66, 2.68, 2.77, 2.78]}, "guest's Bader charge, e": -0.85, "guest's Bader volume, Å³": 15.0, "guest's moment, μB": 0.01, "relaxation volume, Å³": 17.6, "atoms around the guest (x y z from it, Å)": "V 1.40 0.81 1.52; V 1.39 0.80 -1.54; V -0.18 -1.82 1.39; V -1.67 0.76 1.39; V -0.18 -1.82 -1.41; V -1.67 0.76 -1.41; N 2.28 1.31 -0.01; N -0.19 -0.11 2.65; N -0.19 -0.11 -2.67; N 1.19 -2.51 -0.01; N -1.58 2.29 -0.01; N -1.54 -2.50 -0.01; N -2.93 -0.08 -0.01; V 2.54 -1.73 1.32; V -0.23 3.07 1.32; V 2.54 -1.73 -1.34; V -0.23 3.07 -1.34"}, "path": {"about": "Energies here are r²SCAN's with the quicker settings, over form A, which is the lowest with the final ones. These hops can be repeated without end, and each round advances the guest by 2.36 Å along [1 -1 0] on average.", "forms": {"A": {"energy, eV": 0.0, "form": "The guest lies off the sites, 0.73 Å from the nearest. Empty or shared sites: N (0.7 Å from the guest), V (1.3 Å from the guest), N (3.1 Å from the guest). An atom of V (2.3 Å from the guest) lies off the sites, 1.94 Å from an atom of N."}, "B": {"energy, eV": 0.63, "form": "The guest is on a site of N, 0.42 Å from its centre. Empty site: N (2.5 Å from the guest)."}}, "hops": [{"from": "B", "to": "B", "in which": "an atom of N moves 2.7 Å", "top, eV": 3.62}, {"from": "B", "to": "B", "in which": "an atom of N moves 2.82 Å", "top, eV": 3.35}, {"from": "B", "to": "B", "in which": "the guest moves 2.33 Å", "top, eV": 1.1}]}, "notes_on_the_results": {"doubts": ["A host atom's hop limits the path, and atoms can take wrong sites well under its top. Cycles with two host atoms on wrong sites weren't tried, so the barrier is an upper bound.", "The host's atoms are arranged otherwise in the lowest pair than round the lone vacancy. The other methods take r²SCAN's choice for each, which may itself make their binding energies differ."]}, "run_times": ["r²SCAN relaxation of the perfect supercell, in our DFT code (128 atoms): 50 s on 16 vCPUs (AMD EPYC).", "r²SCAN single points at the full cutoff, on the fine mesh with a search for lower electronic states, and on the coarse mesh, in our DFT code, 2 runs (127 to 128 atoms): 336 to 379 s each on 32 vCPUs (AMD EPYC).", "single points in PBEsol, RPBE, optB86b-vdW, in our DFT code, 2 runs (127 to 128 atoms): 97 to 106 s each on 8 vCPUs (AMD EPYC).", "relaxations of a reference crystal or molecule in each functional, in our DFT code, 8 runs (1 to 2 atoms): 8 to 26 s each on 8 vCPUs (AMD EPYC, Intel Xeon).", "a search for forms and paths with the learned potential PET-OMat-S 1.0, which only proposes structures (127 atoms): 401 s on 8 vCPUs (Intel Xeon).", "a stretch of the search for the lowest path, which is many r²SCAN relaxations and elastic bands, in our DFT code (127 atoms): 174 s on one H100.", "r²SCAN single points at the full cutoff, on the fine mesh with a search for lower electronic states, and on the coarse mesh, in our DFT code, 6 runs (127 to 128 atoms): 42 to 91 s each on one H100.", "single points in PBEsol, RPBE, optB86b-vdW, in our DFT code, 2 runs (127 to 128 atoms): 10 to 130 s each on one H100.", "a search for single sites' forms with the learned potential PET-OMat-S 1.0, which only proposes structures, 2 runs (127 to 128 atoms): 81 to 530 s each on 4 vCPUs (AMD EPYC).", "r²SCAN relaxations of one site, in our DFT code, 2 runs (127 to 128 atoms): 49 to 111 s each on 8 vCPUs (AMD EPYC, AMD EPYC 9755)."]}